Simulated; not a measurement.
{"title": "CH₃Cl breaking its C–Cl bond, on bare AlN(10-10)", "sort": "an etchant's dissociation", "process": "chemical etching, by neutral molecules or atoms in a vacuum, with no ions, light or solvent", "equation": "the surface + CH₃Cl(g) → CH₃ (on 1 Al and 1 N) + Cl (on 1 Al)", "notation": "A star marks an atom that is bound to the rest of the solid, a dot a dangling bond, and (g) one molecule or atom in the gas.", "surface": "bare AlN(10-10).", "molecules": ["CH₃Cl, chloromethane"], "series": [{"series": "A molecule breaks one of its bonds on a bare surface (the surface: bare AlN(10-10))", "what_changes": "the etchant", "here": "CH₃Cl"}, {"series": "A molecule breaks one of its bonds on a bare surface (the etchant: CH₃Cl)", "what_changes": "the surface and its site", "here": "bare AlN(10-10)"}], "method": {"slab": "The slab was cut from the bulk crystal, with 4 bilayers and a bare, relaxed back. The lowest 2 are held. For this record DFT relaxed all but the 48 held atoms of the slab's 96 (Al₄₈N₄₈), in a periodic cell of 10.56 by 9.95 Å at 118° (0.93 nm²) that is 25 Å high. The cell's sides and the held atoms' places were set beforehand, with our DFT code, another plane-wave PAW code.", "dft": "Plane-wave PAW DFT in VASP 6.6.1, with a cutoff of 500 eV, the Γ point alone, Gaussian smearing of 0.01 eV and a dipole correction. Each gas is one molecule in a box, at the same cutoff. The PAW datasets are VASP's Al, C_GW_new, Cl_h, H_GW and N_GW_new, whose projectors are applied in real space on slabs. Structures were converged on r²SCAN+rVV10's own forces, to 0.03 eV/Å unless a doubt says otherwise, by our optimiser, in which a learned potential only chooses the next point. Each energy is then a single point from a fresh start, with its total moment held at a whole number. Where a closed shell on a slab had orbitals that polarise easily, or a narrow gap, a start with opposed moments was tried too, and a triplet if that won, if the gap was narrow or, in r²SCAN+rVV10, if one atom had filled and empty levels close together. A molecule with a small gap was tried at other total moments. Other methods began from r²SCAN+rVV10's moments, and on a slab kept an open shell's total. The lowest state is given, and that search can miss a lower one. The values in HSE06-D3(BJ), rev-vdW-DF2 and RPBE are such single points on r²SCAN+rVV10's structures, and not those methods' own minima or saddles. RPBE has no dispersion term, so can put a state that dispersion binds, as it does a large adsorbed molecule, far too high. Short launches in RPBE start each run, seed its spins, and print the charges of r²SCAN+rVV10's orbitals, which they then hold still. Their energies and forces, of which VASP can warn, aren't used. HSE06's exact exchange is on VASP's coarser grid (PRECFOCK = Fast), which by an estimate puts about 1% of such cases off by 0.02 to 0.05 eV, or over 10% of a small value.", "search": "Paths were searched with the potential PET-MAD (PET-MAD-S 1.6, learned from r²SCAN without spin), with D3(BJ) added. From 3 choices of reacting atoms it relaxed 97 poses with the bonds half made, tried to climb from 3 of them to saddles, and drove the bonds from 10 other starts, and found 12 paths, repeats included. 6 of the lowest paths were then tried in DFT. The record gives one that runs downhill from the gas if there is one, and otherwise the lowest, preferring those without side reactions. Each saddle has a negative curvature in DFT, and was followed down on both sides. A lower path, or another reaction altogether, may exist. Any barrier between the gas and the path's start wasn't searched for in DFT. Beside those counts, a second search from 23 new starts, with another learned potential, offered DFT two further paths. The lowest product was sought from poses of the whole gas, and then by 202 relaxations in another learned potential, with the fragments set down at random sites or as in like cases' products. DFT relaxed 3 of the forms that those searches gave. The times that are listed leave out those searches' runs on the potentials.", "zero_point_terms": "They are harmonic, from the vibrations of 13 atoms at and around the reacting bonds, with all the others held. DFT's are from central differences of 0.03 Å, which soften the turning of an X–H, so that a free H₂'s or HF's reads up to about 200i cm⁻¹. "}, "known_errors": ["This sort of step hasn't been checked against measurements. Where 17 saddles from the same search were set against experiments, mostly for small molecules on silicon and metals, r²SCAN+rVV10's energy from the gas was off by 0.38 eV on average (70% of their mean size), and too low in 16. These checks, and any counts of repeated searches, are from calculations in our DFT code, another code. The quickest 26 of 28 steps that were searched afresh in both codes had the same sort of outcome, though in one a search found only a part of the path. Their r²SCAN+rVV10 barriers and other energies differed by a mean 0.018 eV (under 2%), and by at most 0.05 eV but for two reaction energies (0.13 and 0.28 eV), whose searches probably found different products. The other 2 weren't compared.", "In a random 44 steps with a whole barrier, a harder search from another seed moved that by a mean 0.04 eV (3%), and lowered no highest saddle by over 0.05 eV, but in two it found only a barrier 0.3 or 0.5 eV (5 or 48%) higher. Of eight with a partial or stray path, it lowered one by 1.05 eV (75% of those barriers' mean). Of 11 with no barrier, it gave a saddle in one. ", "Energies are electronic ones, extrapolated to no smearing, with no zero-point, thermal or entropy terms and no spin–orbit coupling. They hold for this slab and coverage, and the slab's size wasn't varied for this case.", "The usual search tries only some starts, at nearby pairs of sites, so for a dissociation it can miss a much easier route, such as an attack from another side or by a farther atom."], "reacting_bonds": {"mechanism_searched": "One C–Cl bond parts. The halves were drawn towards open atoms of the surface, but are free to end anywhere, or to part further.", "site_and_mechanism": "with Cl drawn to Al and C to N", "bonds_to_break": ["Cl101–C97"], "pairs_that_the_search_drew_together": ["Al85–Cl101", "N92–C97"]}, "outcome": "One saddle was found on the path. The lowest product found with no other bond of the gas parted is CH₃ (on 1 N) + Cl (on 1 Al).", "values": [{"quantity": "barrier"}, {"quantity": "saddle's energy from the gas"}, {"quantity": "reverse barrier"}, {"quantity": "adsorption energy", "definition": "The energy of the adsorbed complex less that of the reactants apart. It's negative where the gas binds, before it reacts. Only places near the reacting sites were searched.", "eV": {"r²SCAN+rVV10": -1.0, "HSE06-D3(BJ)": -1.03, "rev-vdW-DF2": -0.92, "RPBE": -0.39}, "agreement": "The slab's 3 methods with dispersion agree on the sign, and span 0.11 eV, or 11% of r²SCAN+rVV10's value. RPBE, without dispersion, has the same sign as r²SCAN+rVV10.", "zero_point_term_to_add_eV": {"r²SCAN+rVV10": 0.03}}, {"quantity": "reaction energy", "definition": "The energy of the path's end less that of the reactants apart. It's negative where the step releases energy. The product is the minimum in which this path ends, and may not be the lowest.", "eV": {"r²SCAN+rVV10": -2.8, "HSE06-D3(BJ)": -2.86, "rev-vdW-DF2": -2.57, "RPBE": -1.83}, "agreement": "The slab's 3 methods with dispersion agree on the sign, and span 0.29 eV, or 10% of r²SCAN+rVV10's value. RPBE, without dispersion, has the same sign as r²SCAN+rVV10.", "zero_point_term_to_add_eV": {"r²SCAN+rVV10": 0.03}}, {"quantity": "reaction energy to the lowest product found", "definition": "The energy of the same bond's splitting, to the lowest product of a separate search over sites and conformers, which a learned potential proposed and DFT relaxed. No path to that product was calculated. This case's series take this value. In it C97 is bonded to H99, H98, H100 and N91; Cl101 is bonded to Al85.", "eV": {"r²SCAN+rVV10": -3.31, "HSE06-D3(BJ)": -3.38, "rev-vdW-DF2": -3.11, "RPBE": -2.35}, "agreement": "The slab's 3 methods with dispersion agree on the sign, and span 0.27 eV, or 8% of r²SCAN+rVV10's value. RPBE, without dispersion, has the same sign as r²SCAN+rVV10."}], "states": {"about": "All of these are r²SCAN+rVV10's, unless a key names another method. An atom's number is its place in the cell, and a bonded neighbour is any atom within about 1.3 times the sum of the covalent radii, which at a saddle can be a mere contact. Energies count from the surface before the step, with any arriving gas far away. An imaginary wavenumber is from DFT's curvature along a direction that the optimiser's model gave, so its size is roughly a lower limit. Stiff vibrations are the harmonic ones above 1300 cm⁻¹, of the atoms around the reacting bonds alone. A slab's gap and edges are those of the whole thin slab at its k-points, surface states and underside included, so they aren't the material's own. Where a molecule has no bound empty level, its LUMO is a state of its box. The dipole is the whole cell's, and is positive where its positive end is on top. Bader's charges are from VASP's smooth valence density, in basins that critic2 found, and in tests lay up to 0.23 e from those of our DFT code (about 6% of Si's, and 10% of H's). ", "in_order": [{"state": "the surface before the step", "is": "a minimum", "bonded_neighbours_Å": {"Al85": "N91 1.76, N81 1.83, N79 1.83", "N92": "Al86 1.76, Al75 1.83, Al73 1.83"}, "bader_charges_e": {"Al85": 2.34, "N92": -2.33}, "gap_eV": {"r²SCAN+rVV10": 3.12, "HSE06-D3(BJ)": 3.89}, "band_edges_from_the_vacuum_eV": {"r²SCAN+rVV10": {"highest_filled": -5.85, "lowest_empty": -2.73}, "HSE06-D3(BJ)": {"highest_filled": -6.34, "lowest_empty": -2.45}}, "dipole_e_Å": -0.01}, {"state": "the arriving gas", "is": "a molecule of CH₃Cl", "lengths_Å": {"Cl101–C97": 1.78}, "stiff_vibrations_per_cm": [1367, 1470, 1471, 3061, 3165, 3166], "bonded_neighbours_Å": {"C97": "H98 1.09, H99 1.09, H100 1.09, Cl101 1.78", "Cl101": "C97 1.78"}, "bader_charges_e": {"C97": 0.17, "Cl101": -0.28}, "homo_lumo_gap_eV": {"r²SCAN+rVV10": 7.01, "HSE06-D3(BJ)": 7.53}}, {"state": "the adsorbed complex", "is": "a minimum off the path, the lowest that was found with the gas whole, which may lie at another site", "energy_eV": -1.0, "lengths_Å": {"Cl101–C97": 1.81, "Cl101–Al85": 2.42, "C97–Al85": 3.27}, "stiff_vibrations_per_cm": [1353, 1445, 1470, 2999, 3138, 3183], "bonded_neighbours_Å": {"Al85": "N91 1.79, N81 1.86, N79 1.86, Cl101 2.42", "C97": "H99 1.09, H100 1.09, H98 1.09, Cl101 1.81", "Cl101": "C97 1.81, Al85 2.42"}, "bader_charges_e": {"Al85": 2.39, "C97": 0.07, "Cl101": -0.38, "sum over the atoms from the gas": -0.04}, "gap_eV": {"r²SCAN+rVV10": 3.1, "HSE06-D3(BJ)": 3.87}, "dipole_e_Å": 0.46}, {"state": "the path's start", "is": "a minimum", "energy_eV": -0.94, "lengths_Å": {"Cl101–C97": 1.81, "Al85–Cl101": 2.41, "N92–C97": 3.09}}, {"state": "the saddle", "is": "a saddle", "lengths_Å": {"Cl101–C97": 2.25, "Al85–Cl101": 2.33, "N92–C97": 2.32}, "imaginary_wavenumber_per_cm": 528, "stiff_vibrations_per_cm": [1350, 1455, 3100, 3288, 3421], "bonded_neighbours_Å": {"Al85": "N91 1.79, N81 1.91, N79 1.91, Cl101 2.33", "N92": "Al86 1.78, Al75 1.86, Al73 1.86", "C97": "H100 1.07, H99 1.07, H98 1.09", "Cl101": "Al85 2.33"}, "bader_charges_e": {"Al85": 2.39, "N92": -2.15, "C97": -0.02, "Cl101": -0.61, "sum over the atoms from the gas": -0.26}, "gap_eV": {"r²SCAN+rVV10": 2.7, "HSE06-D3(BJ)": 3.54}, "dipole_e_Å": 0.08}, {"state": "the path's end", "is": "a minimum", "energy_eV": -2.8, "lengths_Å": {"Cl101–C97": 3.13, "Al85–Cl101": 2.16, "N92–C97": 1.49}, "stiff_vibrations_per_cm": [1406, 1437, 1585, 2491, 3054, 3125], "bonded_neighbours_Å": {"Al85": "N91 1.82, N79 1.92, N81 1.92, Cl101 2.16", "N92": "C97 1.49, Al86 1.86, Al75 1.91, Al73 1.91", "C97": "H100 1.09, H99 1.09, H98 1.15, N92 1.49, Al86 2.30", "Cl101": "Al85 2.16"}, "bader_charges_e": {"Al85": 2.4, "N92": -1.91, "C97": 0.27, "Cl101": -0.84, "sum over the atoms from the gas": -0.58}, "gap_eV": {"r²SCAN+rVV10": 2.76, "HSE06-D3(BJ)": 3.53}, "dipole_e_Å": -0.18, "other_bonds_since_the_reactants": "Al86–C97 and Al86–H98 formed"}]}, "structures": {"about": "Positions in Å of the reacting groups and the atoms that hold them, with the vacuum along +z. The minima and saddles are r²SCAN+rVV10's. The slab is periodic in its plane, so two bonded atoms may be printed a cell apart.", "the path's start": "Al73 -2.33 4.38 14.08; Al75 0.40 5.84 14.08; N79 -3.22 6.06 14.02; N81 -0.50 7.51 14.02; Al85 -2.20 7.42 14.76; Al86 0.14 3.03 14.62; N91 -3.04 8.99 14.84; N92 -0.68 4.58 14.85; C97 -1.14 5.63 17.72; H98 -1.15 5.70 18.81; H99 -1.67 4.78 17.33; H100 -0.13 5.67 17.31; Cl101 -2.01 7.12 17.15", "the saddle": "Al73 -2.32 4.37 14.06; Al75 0.40 5.83 14.06; N79 -3.18 6.08 14.08; N81 -0.54 7.49 14.08; Al85 -2.26 7.52 14.92; Al86 0.21 2.90 14.61; N91 -3.10 9.10 14.79; N92 -0.62 4.46 14.80; C97 -1.13 5.40 16.86; H98 -0.86 4.89 17.78; H99 -2.05 5.10 16.41; H100 -0.37 6.00 16.41; Cl101 -2.18 7.35 17.24", "the path's end": "Al73 -2.37 4.39 14.07; Al75 0.41 5.87 14.07; N79 -3.20 6.08 14.03; N81 -0.54 7.50 14.03; Al85 -2.23 7.47 14.94; Al86 0.24 2.84 14.61; N91 -3.08 9.07 14.79; N92 -0.63 4.47 14.86; C97 -0.48 4.20 16.32; H98 0.05 3.20 16.53; H99 -1.43 4.08 16.83; H100 0.15 4.93 16.83; Cl101 -1.92 6.89 17.00"}, "run_times": ["search for the step's paths with the learned potential PET-MAD and D3(BJ) (101 atoms): 991 s on 16 vCPUs (AMD EPYC).", "starts for a second search with the learned potential PET-MAD and D3(BJ) (101 atoms): 220 s on 8 vCPUs (AMD EPYC).", "searches for saddles and their ends with a learned potential, and not DFT (101 atoms): 32 s on one shared H100.", "single points on a second search's paths with the learned potential PET-MAD and D3(BJ) (101 atoms): 64 s on 4 vCPUs (AMD EPYC).", "r²SCAN+rVV10 relaxation in VASP, with the learned potential PET-MAD choosing the steps (96 atoms): 227 s on 16 vCPUs (AMD EPYC).", "r²SCAN+rVV10 single point in VASP, after a rough start in RPBE, 10 runs (96 to 101 atoms): 150 to 530 s each on 32 vCPUs (AMD EPYC, Intel Xeon).", "r²SCAN+rVV10 relaxation of a molecule in VASP, with the learned potential PET-MAD choosing the steps (5 atoms): 103 s on 8 vCPUs (AMD EPYC).", "r²SCAN+rVV10 single point of a molecule in VASP, after a rough start in RPBE (5 atoms): 135 s on 8 vCPUs (AMD EPYC).", "r²SCAN+rVV10 search for saddles and their ends in VASP, with the learned potential PET-MAD choosing the steps (101 atoms): 5,818 s on 32 vCPUs (Intel Xeon).", "r²SCAN+rVV10 relaxation in VASP, with the learned potential PET-MAD choosing the steps, 6 runs (101 atoms): 200 to 449 s each on 32 vCPUs (AMD EPYC, Intel Xeon).", "rev-vdW-DF2 single point in VASP, after a rough start in RPBE, 5 runs (96 to 101 atoms): 91 to 361 s each on 16 vCPUs (AMD EPYC).", "RPBE single point in VASP, after a rough start in RPBE, 5 runs (96 to 101 atoms): 114 to 257 s each on 16 vCPUs (AMD EPYC).", "HSE06-D3(BJ) single point in VASP, after a rough start in RPBE, 5 runs (96 to 101 atoms): 169 to 658 s each on 32 vCPUs (AMD EPYC).", "rev-vdW-DF2 single point of a molecule in VASP, after a rough start in RPBE (5 atoms): 41 s on 8 vCPUs (AMD EPYC).", "RPBE single point of a molecule in VASP, after a rough start in RPBE (5 atoms): 19 s on 8 vCPUs (AMD EPYC).", "HSE06-D3(BJ) single point of a molecule in VASP, after a rough start in RPBE (5 atoms): 31 s on 8 vCPUs (AMD EPYC).", "r²SCAN+rVV10 force constants by finite differences in VASP, 4 runs (96 to 101 atoms): 1,421 to 3,099 s each on 32 vCPUs (AMD EPYC, Intel Xeon).", "r²SCAN+rVV10 force constants by finite differences in VASP (5 atoms): 600 s on 8 vCPUs (AMD EPYC)."]}